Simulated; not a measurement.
{"formula": "ZnRuTaO6", "space_group": "P4_2nm", "property": "effective masses", "method": {"name": "r²SCAN without spin–orbit coupling or phonons, as the bare bands' conductivity masses, averaged over each edge's carriers at 300 K", "program": "The DFT code and BoltzTraP2 26.3.1", "known_error": "We have no test on magnets, whose masses depend strongly on the functional."}, "notes": ["A carrier's mass is the harmonic mean over directions.", "The distance to the next band is the least at one k-point, among the states within 0.1 eV of the edge.", "Spin–orbit coupling on its heavy atoms can change the masses markedly.", "The moments are held in their order, which a real crystal may have lost at 300 K. Another order, even of nearly the same energy, can halve or double a heavy mass.", "The remaining notes are on the crystal's structure and ground state.", "The magnetic orders were compared without spin–orbit coupling, which is strong on Ru, and can change which is lowest.", "r²SCAN can choose the wrong magnetic order, or give one to a crystal that really has none."], "caution": "Some of these results are doubtful; see the notes after them.", "structure": {"cell": {"a": 4.683, "c": 9.098}, "sites": [["Zn", "2a", 0, 0, 0], ["Ru", "2a", 0, 0, 0.3326], ["Ta", "2a", 0, 0, 0.6694], ["O", "4c", 0.189, 0.189, 0.4976], ["O", "4c", 0.2, 0.2, 0.1774], ["O", "4c", 0.2069, 0.2069, 0.8237]], "relaxed_in": "r²SCAN", "starting_structure": "a calculated one from the Alexandria database"}, "values": {"electron_mass_mₑ": 1.9, "electron_masses_by_direction_mₑ": {"in the ab plane": 2.4, "along c": 1.4}, "electron_density_of_states_mass_mₑ": 1.8, "effective_density_of_conduction_states_at_300_K_per_cm3": 6e+19, "distance_to_the_next_conduction_band_of_its_spin_eV": 0.37, "hole_mass_mₑ": 2.4, "hole_masses_by_direction_mₑ": {"in the ab plane": 1.6, "along c": 20}, "hole_density_of_states_mass_mₑ": 7.3, "effective_density_of_valence_states_at_300_K_per_cm3": 4.9e+20, "distance_to_the_next_valence_band_of_its_spin_eV": 0.01}, "ground_state": {"method": "r²SCAN", "program": "dft", "energy_above_hull_meV_per_atom": 33, "magnetic_order": "antiferromagnetic"}, "notes_on_the_results": {"notes": ["The gap of these bands, 0.87 eV, is well under HSE06's, 2.11, so their edges may be other states than the real ones, or have other shapes.", "The magnetic cell is twice as large as the crystal's primitive cell. That folds the bands, so the next band can be the same one, brought from another wavevector.", "The remaining notes are on the crystal's structure and ground state.", "Without a U, the gap in r²SCAN of a compound with moments on an open d shell can be several times too narrow."]}, "run_times": {"this_property": ["r²SCAN single point with band energies, 8 runs (36 atoms, 100 k-points, spin-polarised): from 35 s (bands at 1 k-point) to 3.5 min (bands at 249 k-points) on 16 vCPUs (AMD EPYC), summing to 19 min.", "BoltzTraP2, band interpolation and Boltzmann transport (36 atoms, 20 bands, 364 irreducible k-points): 10 s on 4 vCPUs (AMD EPYC).", "Together these used 5.0 vCPU-hours."]}}